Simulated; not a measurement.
{"step": "CCHCHCHCHO* → CCHCHCHCO* + H*", "face": "Rh(211)", "about": "Part of a network of reactions for the thermal atomic layer deposition of Rh on itself. The slab was cut from the crystal at rev-vdW-DF2's lattice (a = 3.811 Å), and is 8.4 Å thick, with its lowest 50% of atoms held. It has (111) terraces three atoms wide, between (100) steps. In rev-vdW-DF2's tests of this slab with Cl, CO and an adatom, a finer k-mesh than the energies' moved an energy of adsorption by up to 0.02 eV (1.3%), a wider cell (where the site was the same) by 0.006 eV (0.4%), and more held layers by 0.03 eV (1.7%), where the percentages are of those energies' mean size. The clean slab has no moment in rev-vdW-DF2, but r²SCAN+rVV10 has a magnetic state that is 2 meV an atom lower, which isn't used.", "method": "Plane-wave PAW DFT in our DFT code. rev-vdW-DF2 made the structures and vibrations, from starts that learned potentials proposed, and r²SCAN+rVV10, optB88-vdW and RPBE are single points on those structures. optB88-vdW is close kin to rev-vdW-DF2, so their agreement shows little, and RPBE has no dispersion, so it binds large fragments too weakly. A star marks what is adsorbed. Each fragment is alone in its cell on a clean face, where a film that grows is crowded and rough. Energies are electronic, with no zero-point energy unless they say so. The slab is Rh72, with its lowest 36 atoms held, in a cell of 1.07 nm² by 25 Å, with a dipole correction. Its k-mesh is 2×2 shifted for structures and 3×3 for energies, which are extrapolated from a Gaussian smearing of 0.2 eV. Each energy had a search for lower electronic states. rev-vdW-DF2's also tested for a magnet, and the other methods have spin only where it found one. Wavenumbers are with the slab held still, so by the reduced mass the stretch of a bond to one of its atoms is too low, by up to about half where that atom is much the lighter. Reactants and products are each at their lowest found, and apart, from runs that aren't among those timed here. Atoms count as bonded within 1.22 times the sum of their covalent radii plus 0.1 Å, and hollows of different stacking aren't told apart.", "search": "The learned potential PET-MAD began 18 scans and 40 guesses with the bonds half made, and refined the lowest, which it also tried at 24 other places. Another learned potential climbed from 32 copies of the lowest tops. DFT tried 2 of the lowest paths, and a lower one may exist. Moves between sites and conformers are taken to be faster than the step. One calculator jumped between all these structures, which is the likely cause of any warning on its trajectory's energy.", "known_errors": ["Against 15 barriers of small molecules on Ru, Rh, Ir and NiAl, derived from measurements (three are those of functionals that match molecular beams, one of them RPBE), the mean absolute error was 0.41 eV (46% of the mean size) in rev-vdW-DF2, 0.50 (55%) in r²SCAN+rVV10, 0.35 (39%) in optB88-vdW and 0.16 (18%) in RPBE. On average rev-vdW-DF2 put the 7 from the gas 0.56 eV (77%) too low, the 5 splittings on the surface 0.29 eV (31%) too low and the 3 recombinations 0.28 eV (22%) too high. In rev-vdW-DF2, 29 differences between them of over 0.2 eV (0.87 on average) were 58% off, and 86% had the right sign. So rev-vdW-DF2 missed our pass mark (0.2 eV and 25%, with differences under 50% off and 85% right in sign). RPBE met it. Trends between faces are barely tested. No measured case had a halogen, a precursor or a large ligand, or was on Mo or a silicide.", "A random 162 steps were searched again on PET-MAD alone, about three times as hard and from another seed. In rev-vdW-DF2 its top was over 0.1 eV lower (about 14% of a typical barrier) in 24, and that much higher in 11. Only 10 of the lower ones were converged saddles that lead to the products, and those were at most 0.5 eV lower.", "As a test of the program alone, VASP made r²SCAN+rVV10 single points on the same structures for 1099 steps of smaller fragments without spin. Its barriers differed from our DFT code's by a mean 0.004 eV (0.6% of their mean size), and by at most 0.03."], "outcome": "The top is a saddle that was converged on DFT's forces, with a negative curvature along its mode. DFT relaxations from its two sides gave the structures before and after it. Those could stop at 0.05 eV/Å, so either may be a shelf and no true minimum.", "top_above_the_reactants_eV": {"rev-vdW-DF2": 0.57, "r²SCAN+rVV10": 0.58, "optB88-vdW": 0.64, "RPBE": 0.53, "range": "0.11 eV, 19% of their mean size (0.07 eV without RPBE)"}, "reaction_energy_eV": {"rev-vdW-DF2": -0.29, "r²SCAN+rVV10": -0.31, "optB88-vdW": -0.28, "RPBE": -0.27, "range": "0.04 eV, 14% of their mean size (0.03 eV without RPBE)", "signs": "agree"}, "rates": {"about": "By transition-state theory, at kT/h over the highest in free energy of the top and the two sides, with no tunnelling, diffusion or count of equivalent paths. Where two fragments meet, a constant is per site, and is to be multiplied by both coverages. The adsorbate's atoms vibrate harmonically on a rigid slab, with imaginary modes and those under 50 cm⁻¹ raised to that, which understates the entropy of what is loosely bound.", "°C": [200, 300, 400], "forward": {"rev-vdW-DF2_zero_point_change_to_the_top_eV": -0.16, "rev-vdW-DF2_prefactor_over_the_top_at_300_°C_per_s": "9.5e+12", "log10_rate_constant_per_s": {"rev-vdW-DF2": [8.6, 9.4, 10.0], "r²SCAN+rVV10": [8.4, 9.3, 9.9], "optB88-vdW": [7.8, 8.8, 9.4], "RPBE": [9.0, 9.7, 10.3], "range": [1.2, 0.9, 0.9], "range_without_RPBE": [0.8, 0.6, 0.6]}}, "backward": {"rev-vdW-DF2_zero_point_change_to_the_top_eV": -0.02, "rev-vdW-DF2_prefactor_over_the_top_at_300_°C_per_s": "1.0e+13", "log10_rate_constant_per_s": {"rev-vdW-DF2": [4.0, 5.6, 6.8], "r²SCAN+rVV10": [3.7, 5.3, 6.5], "optB88-vdW": [3.3, 5.1, 6.3], "RPBE": [4.6, 6.1, 7.2], "range": [1.3, 1.0, 0.9], "range_without_RPBE": [0.7, 0.5, 0.5]}}}, "in_rev-vdW-DF2": {"apart": {"CCHCHCHCHO*": "C to 4 Rh; C to 1 Rh (×4); O to 2 Rh", "CCHCHCHCO*": "C to 3 Rh; C to 1 Rh (×3); C to 2 Rh; O to 1 Rh", "H*": "H to 2 Rh"}, "along_the_path": {"before": {"eV_against_the_top_on_the_structures_mesh": -0.17, "parting_C8–H9_Å": 1.16, "bonded": "C to 4 Rh; C to 1 Rh (×3); C to 2 Rh; H to 1 Rh; O to 1 Rh"}, "top": {"eV_against_the_top_on_the_structures_mesh": 0.0, "parting_C8–H9_Å": 1.54, "bonded": "C to 4 Rh; C to 1 Rh (×3); C to 3 Rh; H to 1 Rh; O to 1 Rh"}, "after": {"eV_against_the_top_on_the_structures_mesh": -0.58, "parting_C8–H9_Å": 2.93, "bonded": "C to 4 Rh; C to 1 Rh (×3); C to 3 Rh; H to 2 Rh; O to 1 Rh"}}, "at_the_top": {"bonds_to_the_slab_Å": {"C1–Rh(s)": [2.1, 2.1, 2.13, 2.18], "C2–Rh(s)": [2.31], "C4–Rh(s)": [2.15], "C6–Rh(s)": [2.17], "C8–Rh(s)": [2.09, 2.35, 2.48], "H9–Rh(s)": [1.65], "O10–Rh(s)": [2.09]}, "own_bonds_Å": {"C1–C2": 1.46, "C2–C4": 1.43, "C4–C6": 1.48, "C6–C8": 1.45, "C8–O10": 1.28}, "bader_charge_e": -0.82, "bader_charges_e": {"C1": -0.39, "C2": -0.05, "C4": -0.06, "C6": -0.06, "C8": 0.62, "O10": -1.03}, "work_function_eV": {"clean": 5.15, "with_it": 4.98}, "d_band_centre_of_the_bonded_atoms_when_clean_eV": -1.73, "largest_move_of_a_slab_atom_Å": 0.19, "wavenumbers_cm-1": "715i 137 184 229 295 323 334 376 394 402 474 506 583 644 680 754 820 906 941 1032 1072 1188 1233 1346 1373 1393 1745 2990 3004 3005", "structure_Å": "C1 0.00 0.00 0.18; C2 0.47 1.05 1.07; H3 -0.32 1.65 1.55; C4 1.79 1.42 1.46; H5 1.81 2.26 2.16; C6 3.05 0.64 1.41; H7 3.08 -0.37 1.84; C8 4.26 1.45 1.45; H9 3.97 2.93 1.74; O10 5.39 1.08 1.92; Rh(s) -0.72 1.32 -1.39; Rh(s) 1.36 -0.38 -1.38; Rh(s) -2.08 -0.43 0.01; Rh(s) -0.03 -2.10 0.04; Rh(s) 1.67 2.20 -0.54; Rh(s) 3.78 0.45 -0.62; Rh(s) 6.29 1.28 0.04; Rh(s) 4.12 3.04 0.10"}}, "run_times": ["a search for a fragment's poses with the learned potential PET-MAD (82 atoms): 796 s on 16 vCPUs (Intel Xeon).", "a search for a step's saddles with the learned potential PET-MAD (82 atoms): 546 s on 16 vCPUs (Intel Xeon).", "rev-vdW-DF2 search for a saddle and its ends in our DFT code, with the learned potential PET-MAD choosing the steps (82 atoms): 749 s on 16 vCPUs (AMD EPYC).", "rev-vdW-DF2 relaxation of a slab in our DFT code (72 atoms): 34 s on 16 vCPUs (AMD EPYC).", "rev-vdW-DF2 single point on a slab in our DFT code, with a search for lower electronic states, 3 runs (72 to 82 atoms): 25 to 534 s each on 16 vCPUs (AMD EPYC).", "r²SCAN+rVV10 single point on a slab in our DFT code, with a search for lower electronic states, 2 runs (72 to 82 atoms): 122 to 217 s each on 16 vCPUs (AMD EPYC).", "optB88-vdW single point on a slab in our DFT code, with a search for lower electronic states, 2 runs (72 to 82 atoms): 38 to 65 s each on 16 vCPUs (AMD EPYC).", "RPBE single point on a slab in our DFT code, with a search for lower electronic states, 2 runs (72 to 82 atoms): 29 to 44 s each on 16 vCPUs (AMD EPYC).", "searches for saddles and their ends with a learned potential, and not DFT (82 atoms): 20 s on one shared H100.", "rev-vdW-DF2 force constants of an adsorbate by finite differences in our DFT code, 2 runs (82 atoms): 457 to 824 s each on 16 vCPUs (AMD EPYC, Intel Xeon)."]}